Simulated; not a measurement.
{"formula": "Mg12InSn3", "space_group": "P4/mmm", "property": "plasma frequency and Fermi velocity", "method": {"name": "r²SCAN", "program": "The DFT code and BoltzTraP2 26.3.1", "known_error": "In our tests on 28 metals, its plasma frequencies missed the measured ones by 13% in the median and were mostly too high, most of all in the magnets Fe and FeSn, at 1.7 and 2.6 times the measured."}, "notes": ["BoltzTraP2 interpolated the bands from 2673 irreducible k-points. The sums over the Fermi surface are at 300 K, without spin–orbit coupling. The plasma frequency is Drude's, unscreened. All electrons are taken to have one mean free path λ, which isn't calculated. Correlations that make electrons heavier are left out."], "values": {"plasma_frequency_eV": 6.28, "rms_fermi_velocity_1e5_m_per_s": 9.97, "resistivity_times_mean_free_path_1e-16_ohm_m2": 13.0, "lowest_plasma_frequency_eV": 5.9, "highest_plasma_frequency_eV": 6.47, "resistivity_times_mean_free_path_along_best_axis_1e-16_ohm_m2": 12.2, "resistivity_times_mean_free_path_along_worst_axis_1e-16_ohm_m2": 14.9}, "structure": {"cell": {"a": 4.451, "c": 17.875}, "sites": [["Mg", "1a", 0, 0, 0], ["Mg", "1b", 0, 0, 0.5], ["Mg", "2g", 0, 0, 0.2504], ["Mg", "4i", 0, 0.5, 0.1246], ["Mg", "4i", 0, 0.5, 0.3752], ["In", "1c", 0.5, 0.5, 0], ["Sn", "1d", 0.5, 0.5, 0.5], ["Sn", "2h", 0.5, 0.5, 0.25]], "relaxed_in": "r²SCAN", "starting_structure": "a calculated one from the Alexandria database"}, "ground_state": {"method": "r²SCAN", "program": "dft", "energy_above_hull_meV_per_atom": 40, "magnetic_order": "none"}, "notes_on_the_results": {"notes": ["The plasma frequency is 6.47 eV in the ab plane and 5.90 along c, with a root mean square of 6.28. On their own k-mesh, these sums have 0.34 states per eV and atom at the Fermi level.", "The resistivity times λ is 12.2 × 10⁻¹⁶ Ω m² in the ab plane and 14.9 along c, with a harmonic mean of 13.0."]}, "run_times": {"this_property": ["r²SCAN single point with band energies, 12 runs (16 atoms, 243 k-points): from 11 s (bands at 40 k-points) to 58 s (bands at 1,337 k-points) on 16 vCPUs (AMD EPYC), summing to 6.2 min.", "BoltzTraP2, band interpolation and Boltzmann transport, 6 runs (16 atoms, 11 bands): from 8 s (40 irreducible k-points) to 68 s (2,673 irreducible k-points) on 4 vCPUs (AMD EPYC), summing to 2.2 min.", "Together these used 1.8 vCPU-hours."]}}